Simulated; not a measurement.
{"subject": "Diffusion of one Ta adatom at a close-packed step of Rh(100)", "series": ["Adatoms at a close-packed step of Rh(100), in which the adatom changes", "Ta adatoms at a close-packed step of metals' fcc (100) faces, in which the substrate's metal changes"], "substrate": "The cell has Rh₈₀ and one adatom, in 10.69 × 12.25 Å at 84°, and is 23.4 Å high. It was cut from the fcc crystal (a = 3.780 Å in PBEsol), with close-packed rows along x, and its lowest 40 atoms are held. The slab is the vicinal (9 1 1) face, whose straight steps have no kinks and lie only four or five rows apart. The clean slab was relaxed in each semilocal method, also from one random shake, which found nothing lower by over 0.02 eV. No other reconstruction was tried, whatever the real face does.", "method": {"PBEsol": "Plane-wave PAW in the DFT code, with a cutoff of 420 eV (the middle of a smooth one), 3 × 3 k-points centred on Γ, Gaussian smearing of 0.15 eV extrapolated to zero, and a dipole correction. Sites and saddles were run without spin, unless a test of each found a lower magnetic state. Each site and saddle is converged to 0.03 eV/Å on DFT's own forces, and each saddle's DFT curvature along its path is negative or nearly zero, unless a doubt says otherwise. Forces had an SCF tolerance of 1e-6 eV an atom, which is looser than the default. Each energy had the default, and the program's search for lower electronic states. In a magnetic slab that search keeps the order of the slab's moments.", "r²SCAN+rVV10": "Converged in the same way at its own lattice constant (+0.2%), with a cutoff of 450 eV. Its points began at PBEsol's, and it had no search of its own for other sites or paths.", "RPBE": "Converged in the same way at its own lattice constant (+1.9%), with a cutoff of 420 eV. Its points began at PBEsol's, and it had no search of its own for other sites or paths.", "search": "The learned potential PET-MAD-S v1.6.0, corrected to this case's 29 PBEsol points, proposed the structures. From 23 unlike places it found 4 sites and traced 6 paths between sites, and 1 exchange with one surface atom, of which DFT followed the lowest if it came within about 0.6 eV of the hops. Every energy here is DFT's, but which sites a saddle joins, and the stability of each point in other directions, rest on that corrected potential.", "left_out": "The energies have no zero-point or thermal part, and no spin–orbit coupling. The cell is neutral, and the surface has no defects but those named."}, "known_errors": ["Against 5 measured barriers along steps, r²SCAN+rVV10's median error is 35% (0.27 eV), and against 10 measured Ehrlich–Schwoebel barriers it is 0.15 eV (120% of their mean size), with 0.68 eV the worst. PBEsol's are 39% and 136%, and RPBE's 30% and 98%. Always guessing the median measured value would err by 18% and 0.05 eV (44%), so both miss our marks. It was noticed afterwards that one measured descent probably counts from a trap at the step's brink. Counted so, r²SCAN+rVV10's median error falls to 0.10 eV (85%), which still misses. Real steps have kinks, at which descent can be easier. On flat faces, mostly of metals, r²SCAN+rVV10's barriers have a median error of 26% against 87 measurements, which misses our mark of 20%.", "Against 26 measured adsorption energies of metal atoms, nearly all on metals, r²SCAN+rVV10's median error is 26% (0.53 eV; always guessing the measured median gives 15%), and it binds too strongly in 21. That misses our mark of 10%.", "A harder search from other starts, begun on another potential, was made for 7 random cases of this sort (1 slower one had not ended, and may do worse). It changed none of 27 barriers by over 0.03 eV, and 1 more had a value in only one of the searches. Rearranged structures are only met by chance, and it met one over 0.1 eV below the usual search's lowest in none of those cases.", "In 4 random cases at steps, one more layer with a finer k-mesh and more vacuum changed barriers by a mean of 0.02 eV (4% of their mean size) and at most 0.05 eV, and adsorption energies by a mean of 0.01 eV (1% or less of their mean size) and at most 0.01 eV. It changed one case's Ehrlich–Schwoebel barriers by more, from +0.09 to -0.06 eV by a hop, and from -0.07 to -0.16 by exchange. Wider terraces weren't tried. "], "meanings": "An adsorption energy is from the clean slab and the free atom, and is negative where the atom binds. The terrace's hop runs along the step, between the first and second rows behind the edge's own. A barrier for descending counts from the lowest site at the brink, or from the terrace's if the brink has none. An Ehrlich–Schwoebel barrier is the descent's saddle less that of the terrace's hop. In an exchange the adatom takes the place of an atom of the edge, and pushes it out to the step's foot. Exchange on the terrace and along the foot isn't covered, though on some (100) faces it is the terrace's easier move.", "doubts": ["Some of these results are doubtful; see the notes after them."], "energies_eV": {"barrier for hopping on the terrace": {"PBEsol": 1.401, "r²SCAN+rVV10": 1.415, "RPBE": 1.32}, "barrier for hopping along the step's foot": {"PBEsol": 0.893, "r²SCAN+rVV10": 0.905, "RPBE": 0.832}, "barrier for descending by a hop": {"PBEsol": 2.089, "r²SCAN+rVV10": 2.111, "RPBE": 1.887}, "Ehrlich–Schwoebel barrier, by a hop": {"PBEsol": 0.989, "r²SCAN+rVV10": 1.051, "RPBE": 0.857}, "barrier for descending by exchange": {"PBEsol": 0.797, "r²SCAN+rVV10": 0.675, "RPBE": 0.617}, "Ehrlich–Schwoebel barrier, by exchange": {"PBEsol": -0.303, "r²SCAN+rVV10": -0.385, "RPBE": -0.413}, "energy at the step's foot, from the terrace": {"r²SCAN+rVV10": -0.46}, "adsorption energy at the step's foot": {"PBEsol": -10.055, "r²SCAN+rVV10": -9.497, "RPBE": -8.45}}, "agreement_between_methods": ["The barrier for hopping along the step's foot spans 0.073 eV among these 3 methods, or 8% of their mean size.", "The adsorption energy at the step's foot spans 1.605 eV among these 3 methods, or 17% of their mean size.", "Of descent by a hop and descent by exchange, descent by exchange is lower in PBEsol, r²SCAN+rVV10 and RPBE.", "They agree on the sign of each energy that more than one of them gives."], "rates_per_second": {"about": "At 25, 100, 250 and 400 °C, for crossing one copy of that saddle from the site that its barrier counts from, by transition-state theory with no tunnelling or recrossing. Every method takes PBEsol's prefactors, which treat the adatom alone, on a held slab, as a quantum harmonic oscillator. The prefactors haven't been checked against measurements, and an error of 0.1 eV in a barrier changes a rate 49-fold at 25 °C and 5.6-fold at 400 °C.", "hopping on the terrace": {"prefactor": "2.1e12, 2.1e12, 2.1e12, 2.1e12 (from vibrations of 3.1, 3.1 and 4.9 THz at the site, and 4.1 and 5.7 THz across the saddle)", "PBEsol": "4.3e-12, 2.5e-7, 6.6e-2, 6.7e1", "r²SCAN+rVV10": "2.5e-12, 1.6e-7, 4.8e-2, 5.2e1", "RPBE": "1.0e-10, 3.1e-6, 4.0e-1, 2.7e2", "fastest_over_slowest": "40, 19, 8.2, 5.1"}, "hopping along the step's foot": {"prefactor": "3.5e12, 3.5e12, 3.5e12, 3.4e12 (from vibrations of 2.9, 3.0 and 4.8 THz at the site, and 2.3 and 5.3 THz across the saddle)", "PBEsol": "2.8e-3, 3.0e0, 8.6e3, 7.1e5", "r²SCAN+rVV10": "1.7e-3, 2.1e0, 6.6e3, 5.8e5", "RPBE": "3.0e-2, 2.0e1, 3.3e4, 2.0e6", "fastest_over_slowest": "17, 9.7, 5, 3.5"}, "descending by a hop": {"prefactor": "1.9e12, 1.9e12, 1.9e12, 1.9e12 (from vibrations of 2.9, 3.0 and 5.0 THz at the site, and 4.0 and 5.6 THz across the saddle)", "PBEsol": "9.4e-24, 1.2e-16, 1.5e-8, 4.4e-4", "r²SCAN+rVV10": "4.0e-24, 5.9e-17, 8.9e-9, 3.0e-4", "RPBE": "2.4e-20, 6.3e-14, 1.3e-6, 1.4e-2", "fastest_over_slowest": "6.1e3, 1.1e3, 1.4e2, 48"}, "descending by exchange": {"prefactor": "2.1e12, 2.1e12, 2.1e12, 2.1e12 (assumed to be that for hopping on the terrace, so these rates may be tenfold off or more)", "PBEsol": "6.9e-2, 3.5e1, 4.3e4, 2.2e6", "r²SCAN+rVV10": "8.0e0, 1.6e3, 6.5e5, 1.8e7", "RPBE": "7.6e1, 9.5e3, 2.3e6, 4.9e7", "fastest_over_slowest": "1.1e3, 2.7e2, 54, 22"}}, "sites_and_saddles_in_PBEsol": {"terrace site": {"nearest_neighbours_A": "2 Rh at 2.41, 2 Rh at 2.42", "distance_beyond_the_edge's_row_A": -3.94, "height_over_the_edge's_row_A": 1.6, "most_displaced_atom_of_the_slab": "Rh, by 0.12 Å", "adatom's_Bader_charge_e": 1.08, "adatom's_Hirshfeld_moment_muB": 0.0, "change_in_the_work_function_eV": -0.59, "atoms_around_the_adatom_A": "Ta 0.00 0.00 0.00; Rh -1.37 1.55 -1.22; Rh 1.37 1.55 -1.22; Rh 1.37 -1.16 -1.62; Rh -1.37 -1.16 -1.62; Rh 0.00 0.47 -3.30"}, "saddle on the terrace": {"energy_over_the_terrace_site_eV": 1.401, "nearest_neighbours_A": "2 Rh at 2.23", "distance_beyond_the_edge's_row_A": -3.95, "height_over_the_edge's_row_A": 1.76, "most_displaced_atom_of_the_slab": "Rh, by 0.17 Å", "adatom's_Bader_charge_e": 0.95, "adatom's_Hirshfeld_moment_muB": 0.0, "change_in_the_work_function_eV": -0.6, "adatom's_rough_share_of_the_motion_along_the_path": 0.94, "atoms_around_the_adatom_A": "Ta 0.00 0.00 0.00; Rh 0.00 1.71 -1.42; Rh 0.00 -1.22 -1.86; Rh 2.66 -1.07 -1.83; Rh -2.66 -1.06 -1.83; Rh 2.67 1.56 -1.45; Rh -2.67 1.56 -1.45; Rh 1.34 0.50 -3.46; Rh -1.34 0.50 -3.46"}, "site at the brink": {"energy_over_the_terrace_site_eV": 0.301, "nearest_neighbours_A": "2 Rh at 2.40, 2 Rh at 2.44", "distance_beyond_the_edge's_row_A": -1.31, "height_over_the_edge's_row_A": 1.6, "most_displaced_atom_of_the_slab": "Rh, by 0.12 Å", "adatom's_Bader_charge_e": 1.05, "adatom's_Hirshfeld_moment_muB": 0.0, "change_in_the_work_function_eV": -0.63, "atoms_around_the_adatom_A": "Ta 0.00 0.00 0.00; Rh 1.37 -1.11 -1.63; Rh -1.37 -1.11 -1.63; Rh -1.36 1.55 -1.31; Rh 1.36 1.55 -1.31; Rh 0.00 0.50 -3.33"}, "saddle of the descent by a hop": {"energy_over_the_terrace_site_eV": 2.39, "nearest_neighbours_A": "2 Rh at 2.22", "distance_beyond_the_edge's_row_A": 0.65, "height_over_the_edge's_row_A": 1.65, "most_displaced_atom_of_the_slab": "Rh, by 0.16 Å", "adatom's_Bader_charge_e": 0.85, "adatom's_Hirshfeld_moment_muB": 0.0, "change_in_the_work_function_eV": -0.67, "adatom's_rough_share_of_the_motion_along_the_path": 0.95, "atoms_around_the_adatom_A": "Ta 0.00 0.00 0.00; Rh 1.46 -0.38 -1.63; Rh -1.46 -0.38 -1.63; Rh 0.00 1.28 -3.17; Rh 1.34 -3.00 -2.08; Rh -1.34 -3.00 -2.08; Rh 0.00 -1.42 -3.67"}, "saddle of the descent by exchange": {"energy_over_the_terrace_site_eV": 1.098, "nearest_neighbours_A": "1 Rh at 2.31, 1 Rh at 2.33, 1 Rh at 2.39, 1 Rh at 2.55, 1 Rh at 2.77", "distance_beyond_the_edge's_row_A": -1.01, "height_over_the_edge's_row_A": 1.06, "most_displaced_atom_of_the_slab": "Rh, by 0.94 Å, with its neighbours 1 Ta at 2.31 Å", "adatom's_Bader_charge_e": 1.12, "adatom's_Hirshfeld_moment_muB": 0.0, "change_in_the_work_function_eV": -0.36, "adatom's_rough_share_of_the_motion_along_the_path": 0.36, "atoms_around_the_adatom_A": "Ta 0.00 0.00 0.00; Rh -1.14 1.96 -0.43; Rh -1.13 -1.65 -1.20; Rh 1.84 1.28 -0.82; Rh 1.72 -1.48 -1.17; Rh 0.32 0.15 -2.74; Rh -2.30 0.15 -2.81; Rh 0.37 2.83 -2.38; Rh -3.62 1.20 -0.87; Rh 0.36 -2.52 -3.24; Rh -3.69 -1.43 -1.26; Rh 3.04 0.15 -2.85"}, "site at the step's foot": {"nearest_neighbours_A": "2 Rh at 2.44, 2 Rh at 2.48, 1 Rh at 2.67", "distance_beyond_the_edge's_row_A": 2.7, "height_over_the_edge's_row_A": -0.15, "most_displaced_atom_of_the_slab": "Rh, by 0.11 Å", "adatom's_Bader_charge_e": 1.18, "adatom's_Hirshfeld_moment_muB": 0.0, "change_in_the_work_function_eV": -0.33, "atoms_around_the_adatom_A": "Ta 0.00 0.00 0.00; Rh -1.38 -1.05 -1.72; Rh 1.38 -1.05 -1.72; Rh -1.36 1.59 -1.33; Rh 1.36 1.59 -1.33; Rh 0.00 -2.66 -0.20; Rh 0.00 0.56 -3.43; Rh -2.69 -2.71 -0.24; Rh 2.69 -2.71 -0.24"}, "saddle along the step's foot": {"energy_over_the_terrace_site_eV": 0.417, "nearest_neighbours_A": "1 Rh at 2.30, 1 Rh at 2.48, 1 Rh at 2.50, 1 Rh at 2.61", "distance_beyond_the_edge's_row_A": 2.19, "height_over_the_edge's_row_A": 0.21, "most_displaced_atom_of_the_slab": "Rh, by 0.23 Å", "adatom's_Bader_charge_e": 1.12, "adatom's_Hirshfeld_moment_muB": 0.0, "change_in_the_work_function_eV": -0.3, "adatom's_rough_share_of_the_motion_along_the_path": 0.85, "atoms_around_the_adatom_A": "Ta 0.00 0.00 0.00; Rh -0.05 -0.49 -2.24; Rh 1.33 -2.04 -0.45; Rh -1.40 -2.02 -0.45; Rh -0.05 2.08 -1.57; Rh 2.64 -0.45 -2.00; Rh -2.73 -0.45 -2.01; Rh 2.63 2.15 -1.68; Rh -2.72 2.14 -1.68; Rh -0.05 -3.16 -2.49; Rh 1.31 1.13 -3.72; Rh -1.40 1.13 -3.72"}}, "clean_surface": {"work_function_eV": {"PBEsol": 5.1, "r²SCAN+rVV10": 5.05, "RPBE": 4.79}, "largest_Hirshfeld_moment_of_an_atom_muB": {"PBEsol": 0.0, "r²SCAN+rVV10": 0.63, "RPBE": 0.0}}, "free_atom": {"moment_muB": {"PBEsol": 3.0, "r²SCAN+rVV10": 3.0, "RPBE": 3.0}}, "notes_on_the_results": {"doubts": ["For the terrace site, saddle on the terrace, site at the brink, saddle of the descent by a hop, saddle of the descent by exchange, site at the step's foot, saddle along the step's foot and clean slab, the program warned in r²SCAN+rVV10 that it couldn't confirm the electronic state as the lowest.", "The clean slab is magnetic in r²SCAN+rVV10 (up to 0.63 μB on an atom), but not in PBEsol and RPBE. That magnetism may be an error of the functional, which its values then carry."]}, "run_times": ["r²SCAN+rVV10 relaxation of a bulk metal in the DFT code (1 atoms): 9 s on 8 vCPUs (AMD EPYC).", "r²SCAN+rVV10 relaxation of a clean slab (80 atoms): 2,379 s on 16 vCPUs (AMD EPYC).", "PBEsol relaxation of a bulk metal in the DFT code (1 atoms): 8 s on 8 vCPUs (AMD EPYC).", "PBEsol relaxation of a clean slab, 2 runs (80 atoms): 96 to 329 s each on 16 vCPUs (AMD EPYC).", "search for sites and paths on the learned potential PET-MAD-S v1.6.0 (81 atoms): 313 s on 8 vCPUs (Intel Xeon).", "PBEsol single points that steer the search in the DFT code, 5 runs (81 atoms): 13 to 20 s each on one H100.", "search for sites and paths on the learned potential PET-MAD-S v1.6.0, corrected to the DFT points so far, 2 runs (81 atoms): 450 to 596 s each on 8 vCPUs (AMD EPYC).", "PBEsol points that settle a minimum, and its search for lower states, in the DFT code, 3 runs (81 atoms): 37 to 64 s each on one H100.", "PBEsol points that settle a saddle, and its search for lower states, in the DFT code, 4 runs (81 atoms): 37 to 47 s each on one H100.", "PBEsol single point of a clean slab, with the search for lower states, in the DFT code (80 atoms): 294 s on 16 vCPUs (AMD EPYC).", "PBEsol states of a free atom in the DFT code (1 atoms): 16 s on 8 vCPUs (AMD EPYC).", "PBEsol single points for the adatom's vibrations in the DFT code, 6 runs (81 atoms): 21 to 25 s each on one H100.", "r²SCAN+rVV10 single point of a clean slab, with the search for lower states, in the DFT code (80 atoms): 3,438 s on 16 vCPUs (AMD EPYC).", "r²SCAN+rVV10 states of a free atom in the DFT code (1 atoms): 49 s on 8 vCPUs (AMD EPYC).", "r²SCAN+rVV10 points that settle a minimum, and its search for lower states, in the DFT code, 3 runs (81 atoms): 89 to 183 s each on one H100.", "r²SCAN+rVV10 points that settle a saddle, and its search for lower states, in the DFT code, 4 runs (81 atoms): 96 to 178 s each on one H100.", "RPBE relaxation of a bulk metal in the DFT code (1 atoms): 8 s on 8 vCPUs (AMD EPYC).", "RPBE relaxation of a clean slab, 2 runs (80 atoms): 199 to 441 s each on 16 vCPUs (AMD EPYC).", "RPBE single point of a clean slab, with the search for lower states, in the DFT code (80 atoms): 369 s on 16 vCPUs (AMD EPYC).", "RPBE states of a free atom in the DFT code (1 atoms): 17 s on 8 vCPUs (AMD EPYC).", "RPBE points that settle a minimum, and its search for lower states, in the DFT code, 3 runs (81 atoms): 38 to 43 s each on one H100.", "RPBE points that settle a saddle, and its search for lower states, in the DFT code, 4 runs (81 atoms): 41 to 58 s each on one H100."]}